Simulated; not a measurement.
{"formula": "WPt4Cu3", "space_group": "I4/mmm", "property": "relaxed structure and formation energy", "method": {"name": "r²SCAN", "program": "our DFT code", "known_error": "On alloys and other crystals with few anions or none in our tests, it missed measured formation enthalpies by 0.05 eV per atom and volumes by 1.5% on average. Its competing phases and elements may have used any of our builds. Put on one zero, their energies agreed within 0.13 meV per atom in nine of ten, but about one magnetic run in fifty ended in another state."}, "notes": ["A learned potential took the relaxation's first steps, and DFT finished it. No distortion of lower symmetry was looked for, except any that an order of spins or orbitals brings, so the crystal may be unstable against one.", "The values with spin–orbit coupling rest on a further run, with no atom moved. All the others leave it out. In our tests on six compounds, our DFT code and VASP differed by 0.01 eV per atom on average in the coupling's effect on the formation energy.", "The hull is built from a list of measured and predicted phases of these elements, in the same method. Most of those were relaxed by a learned potential and then loosely by DFT, which in a few left the potential's cell as it was.", "In our tests the cohesive energies of 22 transition metals missed by 0.4 eV per atom on average, and a compound carries its elements' errors in proportion.", "The states at the Fermi level are averaged over about 0.1 eV.", "A label such as Cu1 counts that element's sites, in the structure's order.", "The formation energy is relative to bcc W, fcc Pt and fcc Cu.", "Our list of phases has no other structure of this formula, so none was compared."], "values": {"formation_energy_eV_per_atom": -0.201, "energy_above_hull_meV_per_atom": 40, "cohesive_energy_eV_per_atom": 5.5, "band_gap_eV": 0.0, "states_at_fermi_level_per_eV_per_atom": 0.39, "unenhanced_sommerfeld_coefficient_mJ_per_K2_per_mol_of_atoms": 0.92, "density_g_per_cm3": 17.11, "volume_Å3_per_atom": 14.01, "magnetic_order": "none", "formation_energy_with_spin_orbit_eV_per_atom": -0.189, "band_gap_with_spin_orbit_eV": 0.0, "states_at_fermi_level_with_spin_orbit_per_eV_per_atom": 0.39, "dimensions_of_bonding": 3, "is_polar": false, "nearest_neighbours_Å": {"Pt–Cu": 2.66, "W–Pt": 2.66}, "neighbours": {"W": "8 Pt at 2.66 Å and 4 Cu at 2.77 Å [cuboctahedron]", "Pt": "2 W at 2.66 Å, 6 Cu (4 at 2.66 and 2 at 2.73 Å) and 4 Pt at 2.77 Å [cuboctahedron]", "Cu1": "8 Pt at 2.66 Å and 4 W at 2.77 Å [cuboctahedron]", "Cu2": "8 Pt (4 at 2.66 and 4 at 2.73 Å) and 4 Cu at 2.77 Å [cuboctahedron]"}, "shortest_distances_of_other_pairs_Å": {"W–W": 3.91}, "lowest_mixture_of_other_formulas": [{"formula": "PtCu3", "space_group": "Pm-3m", "share_of_atoms": 0.455, "formation_energy_eV_per_atom": -0.158, "structure_is_from": "the Materials Project"}, {"formula": "WPt2", "space_group": "Immm", "share_of_atoms": 0.273, "formation_energy_eV_per_atom": -0.348, "structure_is_from": "the Materials Project"}, {"formula": "WPt6Cu", "space_group": "P4/mmm", "share_of_atoms": 0.273, "formation_energy_eV_per_atom": -0.273, "structure_is_by_analogy": true}], "energy_above_that_mixture_meV_per_atom": 40}, "structure": {"cell": {"a": 3.911, "c": 14.659}, "sites": [["W", "2a", 0, 0, 0], ["Pt", "8g", 0, 0.5, 0.1234], ["Cu", "2b", 0, 0, 0.5], ["Cu", "4e", 0, 0, 0.2532]], "relaxed_in": "r²SCAN", "before_relaxation": {"source": "a calculated one from the Alexandria database", "space_group": "I4/mmm", "cell": {"a": 3.941, "c": 14.863}, "sites": [["W", "2a", 0, 0, 0], ["Pt", "8g", 0, 0.5, 0.1231], ["Cu", "2b", 0, 0, 0.5], ["Cu", "4e", 0, 0, 0.2531]]}}, "notes_on_the_results": {"notes": ["No lower state came from starting with parallel or opposed spins."]}, "run_times": {"relaxation_and_ground_state": ["The learned potential PET-MAD, first guess at the structure, which DFT may not use (8 atoms): 17 s on 4 vCPUs (AMD EPYC).", "Our DFT code, r²SCAN single point, 9 runs: from 9 s (8 atoms, 392 k-points, light settings) to 36 s (16 atoms, 196 k-points, spin-polarised, light settings) on 4 vCPUs (Intel Xeon), summing to 2.6 min.", "Our DFT code, r²SCAN single point, 2 runs (16 atoms, spin-polarised, light settings): 14 s (288 k-points) and 16 s (200 k-points) on 16 vCPUs.", "Our DFT code, r²SCAN relaxation (8 atoms, 400 k-points, 6 steps): 32 s on 4 vCPUs (Intel Xeon).", "Our DFT code, r²SCAN single point with band energies (8 atoms, 400 k-points, bands at 172 k-points): 29 s on 4 vCPUs (Intel Xeon).", "Our DFT code, r²SCAN single point with density of states (8 atoms, 243 k-points, 1,944-point k-mesh for the density of states): 25 s on 4 vCPUs (Intel Xeon).", "Our DFT code, r²SCAN+SOC single point with density of states (8 atoms, 243 k-points, 1,944-point k-mesh for the density of states): 17 s on 16 vCPUs (AMD EPYC).", "Together these used 30 vCPU-minutes."]}}